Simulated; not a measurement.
{"formula": "C24H12Cl4FeO10S8", "space_group": "C2/m", "property": "band gap", "method": {"name": "HSE06, without phonons or spin–orbit coupling", "program": "dft", "known_error": "In our tests HSE06 left no gap in two magnets that are measured to have one of about 1 eV or more."}, "notes": ["The calculation keeps the crystal's symmetry, so it could miss a gap that needs orbitals or charges to order, or atoms to pair.", "The remaining notes are on the crystal's structure and ground state.", "Without a U, r²SCAN+rVV10 can turn an insulating salt or complex with moments into a metal.", "r²SCAN+rVV10 can give a metal moments that are too large, or that the real one lacks, and can choose the wrong order."], "caution": "The crystal's structure or ground state is in some doubt; see the notes after the results.", "structure": {"cell": {"a": 7.079, "b": 16.928, "c": 13.506, "beta": 101.53}, "sites": [["Fe", "2a", 0, 0, 0], ["H", "8j", 0.1257, 0.4523, 0.9566], ["H", "8j", 0.1756, 0.4231, 0.7841], ["H", "8j", 0.2102, 0.076, 0.7981], ["C", "4i", 0.2379, 0, 0.5538], ["C", "4i", 0.2621, 0, 0.4547], ["C", "8j", 0.0051, 0.1608, 0.9448], ["C", "8j", 0.0121, 0.3049, 0.9446], ["C", "8j", 0.0154, 0.2317, 0.8949], ["C", "8j", 0.1963, 0.4603, 0.7219], ["C", "8j", 0.2187, 0.0397, 0.7334], ["O", "4i", 0.2955, 0, 0.0229], ["O", "8j", 0.0061, 0.0926, 0.9053], ["O", "8j", 0.0268, 0.3699, 0.9039], ["S", "8j", 0.2241, 0.4139, 0.6123], ["S", "8j", 0.2251, 0.0863, 0.621], ["Cl", "8j", 0.0351, 0.2318, 0.7693]], "relaxed_in": "r²SCAN+rVV10", "starting_structure": "a measured one from the Crystallography Open Database"}, "values": {"band_gap_eV": 0.0}, "ground_state": {"method": "r²SCAN+rVV10", "program": "dft", "energy_above_hull_meV_per_atom": 302, "band_gap_eV": 0.0, "magnetic_order": "ferromagnetic", "kind_of_order_is_decided_in_this_method": false}, "notes_on_the_results": {"notes": ["Neither spin has a gap at the Fermi level in HSE06.", "The remaining notes are on the crystal's structure and ground state.", "The magnetic order is undecided, since the lowest states are too close to rank with confidence.", "The ground state's Fermi level lies about 1.1 eV below a gap of about 0.8 eV, with 8 holes between them for every 59 atoms."]}, "run_times": {"this_property": ["HSE06 single point with band energies, 2 runs (59 atoms, 12 k-points, bands at 8 k-points, spin-polarised): 2.5 to 3.8 min each on 32 vCPUs (Intel Xeon).", "PBEsol+U single point, 2 runs (59 atoms, 5 k-points, spin-polarised): 28 to 45 s each on 4 vCPUs (Intel Xeon).", "PBEsol+U search for the lowest filling of the orbitals (59 atoms, 5 k-points, spin-polarised, light settings): 2.6 min on 4 vCPUs (Intel Xeon).", "Together these used 3.6 vCPU-hours."]}}